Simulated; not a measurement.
{"formula": "YInTeO6", "space_group": "P312", "property": "large polarons", "method": {"name": "r²SCAN, by Fröhlich's model and Feynman's solution of it, from the band masses, the Born charges and the vibrations at Γ", "program": "dft", "known_error": "In our tests on six simple semiconductors and halides, the electrons' coupling lay within 20% of the value that follows from measurements in five (listed by Devreese, arXiv:cond-mat/0004497) and was half of it in CuCl (whose measured phonon we took from memory), and holes, edges of d or f bands and compounds of Pb, Bi or Po weren't tested."}, "notes": ["Spin–orbit coupling is left out. Where an edge is made of the levels of In or Te, other than s levels, it can change that carrier's mass severalfold, and the other values change with the mass.", "Masses are in electron masses, at the polar phonons' energy from each band edge, and α is the Fröhlich coupling. The model leaves out short-range forces, which can trap a carrier whatever its α.", "Here k is in the reciprocal vectors of the cell that is given.", "The remaining notes are on the crystal's structure and ground state.", "The gap in r²SCAN is typically 20 to 30% too narrow, by our tests."], "values": {"electron_frohlich_coupling": 1.82, "electron_polaron_binding_meV": 121, "electron_polaron_mass_m_e": 0.6, "hole_frohlich_coupling": 6.2, "hole_polaron_binding_meV": null, "hole_polaron_mass_m_e": null, "mean_longitudinal_polar_phonon_meV": 65}, "structure": {"cell": {"a": 5.337, "c": 4.815}, "sites": [["Y", "1a", 0, 0, 0], ["In", "1d", "1/3", "2/3", 0.5], ["Te", "1f", "2/3", "1/3", 0.5], ["O", "6l", 0.3691, 0.0316, 0.7257]], "relaxed_in": "r²SCAN", "starting_structure": "a calculated one from the Alexandria database"}, "ground_state": {"method": "r²SCAN", "program": "dft", "energy_above_hull_meV_per_atom": 41, "magnetic_order": "none"}, "notes_on_the_results": {"notes": ["ε∞ is 3.69 and ε₀ is 11.9, and 1/ε∞ − 1/ε₀, as a mean over directions, is 0.187. The longitudinal polar modes that screen most lie between 28 and 90 meV. One mean stands for them only roughly.", "Electrons, at Γ: the conductivity mass is 0.43, and α uses ⟨√m⟩² = 0.43. Summed over the polar modes, α is 1.82, and with a mean phonon of 65 meV the length √(ħ/2mω) is 11.7 Å. The polaron is bound by 121 meV, and its mass is 0.60.", "Holes, at a point near k = (0.66, −0.32, 0.14): the conductivity mass is 4.6, and α uses ⟨√m⟩² = 5.0. Summed over the polar modes, α is 6.20, and with a mean phonon of 65 meV the length √(ħ/2mω) is 3.4 Å. The polaron is bound by 454 meV, and its mass is 41. The polaron's binding and mass count as no value, since so strongly coupled a carrier may well trap itself and hop, which a large polaron's model doesn't describe. Another valley at a point near k = (0, 0, 0.41), 0.06 eV further from the gap, is left out."]}, "run_times": {"this_property": ["r²SCAN DFPT Γ-point phonons, permittivity and Born charges with their ground state (9 atoms, 96 k-points, further k-points of its own for the field's response): 24 s on 16 vCPUs (Intel Xeon).", "r²SCAN single point with band energies, 6 runs (9 atoms, 96 k-points): from 8 s (bands at 1 k-point) to 39 s (bands at 197 k-points) on 4 vCPUs (Intel Xeon), summing to 92 s.", "Together these used 13 vCPU-minutes."]}}